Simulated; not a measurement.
{"material": "an amorphous solid of 22.0% Ga, 24.0% Sn, 54.0% Te by atoms", "nominal_atomic_percent": {"Ga": 22.0, "Sn": 24.0, "Te": 54.0}, "how_its_cells_were_made": "A learned potential (a NEP) cooled 6 melts of about 100 atoms (starting temperature 1200 K) at 0.7 K/ps, under 0.3 GPa, and another, PET-MAD, annealed them. VASP, in r²SCAN+rVV10 without spin, then relaxed each glass's atoms and volume at 0 K. The melts were cooled under a load, which was chosen to bring six trial glasses near their measured densities. So fast a quench leaves more disorder than a real glass has, and the composition may really crystallise or unmix.", "cells": 6, "density": {"method": "The volume that VASP's r²SCAN+rVV10 gave after the learned potential's quench.", "known_error": "It was about 4% under the measured density in 32 chalcogenide glasses and films.", "g_per_cm3": 5.66}, "thermal_conductivity": {"method": "Calculated by the harmonic theory of Allen and Feldman, in r²SCAN+rVV10 without spin, by our plane-wave PAW DFT code. That relaxed each cell's atoms again at its volume, to 0.003 eV/Å, and found its force constants by perturbation theory, at 420 eV and Γ. They were interpolated to 4×4×4 wavevectors, with the long-ranged forces of the Born charges. Those forces are left out in cells 4 and 6, where the filled and empty levels at that k-point, which may be a defect's, lie within 0.5 eV, and the levels there are smeared by 0.05 eV. A mode's diffusivity sums its couplings to the others by the heat flux, and we gave that sum's delta function a Gaussian's standard deviation of 0.3 to 0.32 meV, which is four spacings of the lower half of the modes. The modes have Bose–Einstein statistics, and the structure is frozen at every temperature. Anharmonicity, the long free paths of sound waves, any electrons' heat and a film's interfaces are left out.", "known_error": "It usually reads low, and it failed its check on changes. For about 35 chalcogenide glasses and films at room temperature, it gave a median of about 0.75 of the measured value, and 0.6 to 1.15 for eight in ten. Most bulk selenides read about 0.7, as did Ge₂Sb₂Te₅, the best-measured film, while one laboratory's films and two Te-rich glasses mostly read high. It followed the changes among bulk Ge–Ga–Se glasses, but among like tellurides it did worse than assuming none. Other temperatures are unchecked, and many such glasses soften or crystallise below 600 K.", "numerical_tests": "In tests on about ten chalcogenide cells, another k-point moved the value at 300 K by up to 4%, and the recommended 500 eV by about 1% at most. Leaving out the Born charges' forces lowered it by 2 to 6%. VASP's force constants, with our own sum, gave 7% more in one cell. Twice the atoms moved GeSe₂'s by −1 ± 3%.", "cautions": ["Some of these results are doubtful; see the notes after them."], "at_300_k_w_per_m_k": 0.161, "its_standard_error_over_the_cells": 0.002, "by_cell_at_300_k_w_per_m_k": {"1": 0.164, "2": 0.154, "3": 0.164, "4": 0.166, "5": 0.152, "6": 0.164}, "thermal_diffusivity_at_300_k_mm2_per_s": 0.132, "by_temperature_w_per_m_k": {"100 K": 0.15, "150 K": 0.156, "200 K": 0.159, "250 K": 0.16, "300 K": 0.161, "400 K": 0.161, "500 K": 0.162, "600 K": 0.162}, "notes_on_the_results": {"cautions": ["In cell 3, some interpolated modes away from Γ are imaginary, and are left out.", "In cell 3, halving or doubling the Gaussian changes the value at 300 K by 11%.", "In cell 3, halving or doubling the Gaussian changes the value at 100 K by 12%."]}}, "minimum_thermal_conductivity": {"method": "Cahill and Pohl's formula, for comparison, with the speeds of sound from Voigt's averages of VASP's r²SCAN+rVV10 elastic constants. For those a learned potential proposed how the ions follow a strain.", "known_error": "It reads high. For about 35 chalcogenides, the value at 300 K was a median 1.3 times the measured one, and 1.1 to 2.1 for eight in ten. Such cells' Young's moduli average about 14% under the measured ones, so the speeds are probably a little low.", "longitudinal_and_transverse_speeds_km_per_s": [2.5, 1.37], "at_300_k_w_per_m_k": 0.28, "at_high_temperature_w_per_m_k": 0.28}, "thermodynamics": {"method": "Our harmonic sums over the same r²SCAN+rVV10 modes of our DFT code, at constant volume.", "known_error": "They weren't checked against measurements. They leave out anharmonicity, expansion, the glass transition and the configurational entropy.", "heat_capacity_j_per_g_k": {"100 K": 0.18, "150 K": 0.2, "200 K": 0.209, "250 K": 0.213, "300 K": 0.215, "400 K": 0.218, "500 K": 0.219, "600 K": 0.22}, "vibrational_entropy_at_300_k_j_per_k_and_mole_of_atoms": 47.6, "zero_point_energy_mev_per_atom": 19.2}, "vibrations": {"method": "Our sums over the same harmonic r²SCAN+rVV10 modes and Allen–Feldman diffusivities of our DFT code, with the cells pooled. A participation ratio is 1 where all atoms share a mode's energy equally.", "known_error": "They weren't checked against measurements. In four cells of various glasses, VASP's wavenumbers agreed within about 5 cm⁻¹ (root mean square). So small a cell describes the lowest band poorly, and overstates a localised mode's participation ratio.", "columns": ["per cent of the modes", "their mean diffusivity in mm²/s", "per cent of the conductivity at 300 K", "their mean participation ratio at Γ", "per cent of the infrared intensity at Γ, by the Born charges of cells 1, 2, 3 and 5"], "by_wavenumber_per_cm": {"0 to 20": [2.4, 0.555, 10.5, 0.33, 0.4], "20 to 40": [11.4, 0.287, 25.4, 0.46, 3.1], "40 to 60": [15.8, 0.213, 26.0, 0.52, 5.2], "60 to 80": [14.1, 0.155, 16.9, 0.48, 8.3], "80 to 100": [9.4, 0.098, 7.1, 0.32, 12.0], "100 to 120": [10.0, 0.068, 5.1, 0.28, 15.7], "120 to 140": [11.7, 0.06, 5.3, 0.28, 15.4], "140 to 160": [6.1, 0.03, 1.4, 0.14, 7.7], "160 to 180": [4.3, 0.017, 0.5, 0.08, 9.0], "180 to 200": [5.9, 0.02, 0.8, 0.09, 8.5], "200 to 220": [5.7, 0.019, 0.8, 0.08, 10.9], "220 to 240": [2.6, 0.009, 0.2, 0.05, 3.5], "240 to 260": [0.3, 0.0, 0.0, 0.02, 0.2], "260 to 280": [0.3, 0.0, 0.0, 0.02, 0.1]}}, "dielectric_response": {"method": "Perturbation theory in r²SCAN+rVV10 by our DFT code, on one shifted k-point, with the ions' part from the harmonic modes at Γ. One soft mode can dominate that part in a cell, so these are medians over cells 1, 2, 3 and 5.", "known_error": "These weren't checked against measurements, and defect levels in a quenched cell's gap can inflate them. In 99 chalcogenide cells the electronic constant was a median 6% above that of a method in VASP, and the static one 9%. In cells 1, 2, 3 and 5, the program warned that the k-points may be too few for this response.", "electronic_dielectric_constant": 15.9, "static_dielectric_constant": 32.4, "mean_born_charges_e": {"Ga": 2.48, "Sn": 3.17, "Te": -2.43}}, "run_times": ["melt and quench on a learned NEP in LAMMPS, and an anneal on PET-MAD-S 1.6, 6 runs (100 atoms): 759 to 1,086 s each on 4 vCPUs (AMD EPYC, Intel Xeon).", "r²SCAN+rVV10 relaxation, perturbation theory with a field and Allen–Feldman sums in our DFT code, 4 runs (100 atoms): 3,957 to 4,109 s each on 16 vCPUs (AMD EPYC).", "r²SCAN+rVV10 relaxation, perturbation theory and Allen–Feldman sums in our DFT code, 2 runs (100 atoms): 4,091 to 4,139 s each on 16 vCPUs (AMD EPYC)."]}